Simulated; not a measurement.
{"formula": "CuGa2Cl8", "space_group": "P2_1/c", "property": "phonon spectrum", "method": {"name": "harmonic phonons by finite displacements in r²SCAN+rVV10", "program": "The DFT code for the forces and phonopy 4.13 for the interpolation, with our own scripts for the force constants and sums", "known_error": "In our tests of r²SCAN on magnetic insulators, mostly with a U, the highest optical frequency at Γ, without any longitudinal shift, was typically 1% from the measured one and at worst 35% (17 crystals), and the entropy, which lacks the spins' part, up to 22% too low (4)."}, "notes": ["The force constants are from frozen waves at 8 distinct wavevectors, on a superlattice that is at least 12 Å across.", "The LO–TO splitting is from Born charges and ε∞ found by perturbation theory with PBEsol+U, on the crystal as relaxed in PBEsol+U, with a U of 7 eV on Cu, so the longitudinal modes and the highest frequency are less sure than the rest.", "The optical frequencies at Γ are without the shift of the longitudinal modes.", "The sums over the modes are given whether or not the crystal survives to each temperature, and leave out anharmonicity, thermal expansion and the spins' part.", "An instability between the calculated wavevectors could be missed, as could a weak one to a uniform strain.", "The Debye temperature is that of a Debye spectrum with the same mean frequency, and can lie far from the usual one, which rests on the sound waves.", "The dispersion's lines are in the reciprocal axes of the conventional cell, and run from Γ up to the wave that doubles the primitive cell. A point with * is interpolated, which is least sure for the lowest branches, and can make a real mode imaginary. At ζ = 0 the longitudinal modes have their shift for that direction.", "Wavevectors q are in the reciprocal axes of the conventional cell.", "The remaining notes are on the crystal's structure and ground state.", "Without a U, the gap in r²SCAN+rVV10 of a compound with moments on an open d shell can be several times too narrow.", "r²SCAN+rVV10 can choose the wrong magnetic order, or give one to a crystal that really has none."], "caution": "Some of these results are doubtful; see the notes after them.", "values": {"has_imaginary_modes": false, "highest_frequency_cm-1": 444, "optical_frequencies_at_gamma_cm-1": [34, 35, 38, 42, 52, 54, 61, 61, 64, 64, 66, 70, 72, 76, 79, 79, 85, 85, 100, 100, 100, 108, 111, 116, 117, 122, 124, 127, 128, 130, 137, 140, 142, 144, 150, 152, 159, 167, 175, 181, 182, 253, 255, 268, 269, 271, 279, 299, 299, 323, 324, 333, 334, 338, 340, 380, 382, 384, 401, 427, 428, 431, 439], "highest_longitudinal_frequency_at_gamma_cm-1": 444, "frequencies_at_zone_boundary_cm-1": {"q = (0, 0, 1/2)": [18, 18, 24, 24, 41, 41, 48, 48, 55, 55, 57, 57, 67, 67, 71, 71, 75, 75, 86, 86, 92, 92, 100, 100, 109, 109, 119, 119, 120, 120, 130, 130, 137, 137, 141, 141, 145, 145, 156, 156, 172, 172, 183, 183, 254, 254, 269, 269, 281, 281, 299, 299, 324, 324, 333, 333, 339, 339, 381, 381, 400, 400, 427, 427, 439, 439], "q = (1/2, 0, 0)": [21, 29, 38, 39, 47, 48, 50, 52, 54, 54, 60, 62, 65, 66, 68, 70, 74, 76, 80, 82, 86, 97, 99, 105, 108, 109, 115, 115, 120, 121, 126, 129, 133, 134, 137, 140, 144, 150, 154, 160, 169, 178, 180, 185, 254, 255, 269, 269, 273, 273, 299, 301, 329, 332, 335, 335, 337, 338, 380, 383, 384, 393, 431, 431, 432, 434], "q = (1/2, 0, 1/2)": [29, 29, 41, 41, 45, 45, 51, 51, 55, 55, 57, 57, 66, 66, 68, 68, 74, 74, 86, 86, 90, 90, 101, 101, 108, 108, 115, 115, 119, 119, 129, 129, 134, 134, 139, 139, 148, 148, 155, 155, 173, 173, 183, 183, 255, 255, 269, 269, 273, 273, 300, 300, 331, 331, 334, 334, 338, 338, 382, 382, 389, 389, 429, 429, 435, 435], "q = (0, 1/2, 0)": [33, 33, 36, 36, 46, 46, 48, 48, 52, 52, 59, 59, 66, 66, 69, 69, 77, 77, 84, 84, 98, 98, 102, 102, 112, 112, 118, 118, 121, 121, 124, 124, 131, 131, 140, 140, 152, 152, 156, 156, 170, 170, 182, 182, 253, 253, 269, 269, 275, 275, 299, 299, 325, 325, 333, 333, 338, 338, 382, 382, 392, 392, 432, 432, 436, 436], "q = (1/2, 1/2, 0)": [33, 33, 36, 36, 49, 49, 50, 50, 54, 54, 60, 60, 64, 64, 68, 68, 75, 75, 86, 86, 96, 96, 101, 101, 111, 111, 115, 115, 121, 121, 125, 125, 134, 134, 139, 139, 149, 149, 155, 155, 169, 169, 183, 183, 254, 254, 269, 269, 273, 273, 300, 300, 330, 330, 334, 334, 338, 338, 382, 382, 388, 388, 430, 430, 435, 435], "q = (1/2, 1/2, 1/2)": [34, 34, 41, 41, 46, 46, 52, 52, 54, 54, 59, 59, 62, 62, 66, 66, 77, 77, 84, 84, 96, 96, 103, 103, 110, 110, 114, 114, 124, 124, 124, 124, 134, 134, 137, 137, 148, 148, 157, 157, 170, 170, 182, 182, 254, 254, 269, 269, 273, 273, 300, 300, 330, 330, 334, 334, 337, 337, 383, 383, 388, 388, 430, 430, 436, 436], "q = (0, 1/2, 1/2)": [36, 36, 40, 40, 41, 41, 49, 49, 50, 50, 57, 57, 69, 69, 70, 70, 74, 74, 85, 85, 99, 99, 100, 100, 112, 112, 115, 115, 123, 123, 124, 124, 130, 130, 137, 137, 151, 151, 159, 159, 170, 170, 182, 182, 254, 254, 269, 269, 275, 275, 299, 299, 325, 325, 333, 333, 338, 338, 383, 383, 392, 392, 432, 432, 436, 436]}, "dispersion_cm-1": {"(ζ, 0, 0)": {"ζ = 0": [0, 0, 0, 34, 35, 38, 42, 52, 54, 61, 61, 64, 64, 66, 70, 72, 76, 79, 79, 85, 85, 100, 100, 100, 108, 111, 116, 120, 122, 124, 127, 128, 137, 137, 140, 142, 144, 150, 152, 159, 167, 177, 181, 182, 253, 255, 269, 269, 274, 279, 299, 299, 323, 328, 334, 334, 338, 340, 380, 382, 385, 401, 427, 428, 438, 439], "ζ = 1/4*": [15, 18, 28, 35, 39, 44, 46, 53, 56, 56, 60, 63, 64, 67, 70, 71, 76, 76, 80, 82, 86, 98, 99, 102, 108, 110, 115, 117, 121, 124, 126, 129, 134, 135, 140, 141, 144, 149, 153, 160, 168, 177, 181, 184, 253, 255, 269, 269, 273, 276, 299, 300, 326, 330, 334, 334, 338, 339, 380, 382, 384, 397, 428, 429, 436, 437], "ζ = 1/2": [21, 29, 38, 39, 47, 48, 50, 52, 54, 54, 60, 62, 65, 66, 68, 70, 74, 76, 80, 82, 86, 97, 99, 105, 108, 109, 115, 115, 120, 121, 126, 129, 133, 134, 137, 140, 144, 150, 154, 160, 169, 178, 180, 185, 254, 255, 269, 269, 273, 273, 299, 301, 329, 332, 335, 335, 337, 338, 380, 383, 384, 393, 431, 431, 432, 434]}, "(0, ζ, 0)": {"ζ = 0": [0, 0, 0, 34, 35, 38, 43, 52, 54, 61, 62, 64, 64, 66, 70, 72, 76, 79, 80, 85, 85, 100, 100, 101, 109, 111, 116, 117, 122, 124, 127, 129, 130, 140, 142, 144, 147, 150, 152, 159, 168, 175, 181, 182, 253, 255, 268, 269, 271, 284, 299, 299, 324, 326, 333, 335, 338, 340, 380, 384, 385, 401, 428, 431, 437, 439], "ζ = 1/4*": [15, 18, 30, 39, 40, 44, 44, 51, 53, 56, 59, 61, 65, 66, 70, 72, 75, 78, 84, 84, 91, 98, 101, 102, 111, 113, 115, 117, 122, 123, 124, 128, 130, 137, 140, 141, 150, 151, 155, 158, 168, 173, 182, 182, 253, 254, 269, 269, 272, 281, 299, 299, 325, 326, 333, 334, 338, 339, 381, 383, 387, 398, 429, 432, 437, 438], "ζ = 1/2": [33, 33, 36, 36, 46, 46, 48, 48, 52, 52, 59, 59, 66, 66, 69, 69, 77, 77, 84, 84, 98, 98, 102, 102, 112, 112, 118, 118, 121, 121, 124, 124, 131, 131, 140, 140, 152, 152, 156, 156, 170, 170, 182, 182, 253, 253, 269, 269, 275, 275, 299, 299, 325, 325, 333, 333, 338, 338, 382, 382, 392, 392, 432, 432, 436, 436]}, "(0, 0, ζ)": {"ζ = 0": [0, 0, 0, 34, 37, 38, 42, 52, 54, 61, 62, 64, 64, 66, 70, 72, 76, 79, 79, 85, 89, 100, 100, 100, 108, 111, 116, 119, 124, 124, 127, 128, 133, 137, 140, 142, 144, 150, 152, 162, 167, 179, 181, 182, 253, 255, 269, 269, 279, 282, 299, 299, 323, 324, 333, 334, 338, 340, 380, 382, 400, 401, 427, 428, 437, 439], "ζ = 1/4*": [10, 11, 22, 30, 31, 42, 47, 53, 54, 56, 59, 61, 66, 68, 71, 72, 73, 78, 82, 87, 89, 96, 99, 102, 108, 110, 117, 119, 122, 123, 127, 130, 135, 137, 140, 142, 144, 148, 153, 160, 168, 176, 182, 182, 253, 255, 269, 269, 280, 282, 299, 299, 324, 324, 333, 334, 338, 339, 380, 382, 400, 400, 427, 428, 438, 439], "ζ = 1/2": [18, 18, 24, 24, 41, 41, 48, 48, 55, 55, 57, 57, 67, 67, 71, 71, 75, 75, 86, 86, 92, 92, 100, 100, 109, 109, 119, 119, 120, 120, 130, 130, 137, 137, 141, 141, 145, 145, 156, 156, 172, 172, 183, 183, 254, 254, 269, 269, 281, 281, 299, 299, 324, 324, 333, 333, 339, 339, 381, 381, 400, 400, 427, 427, 439, 439]}}, "density_of_states": {"bin_width_cm-1": 25, "percent_of_modes": [1, 9, 15, 8, 12, 10, 7, 3, 0, 0, 8, 4, 1, 9, 0, 6, 0, 6]}, "mean_frequency_cm-1": 179, "mean_frequency_by_element_cm-1": {"Cu": 147, "Ga": 191, "Cl": 180}, "debye_temperature_of_the_mean_frequency_K": 343, "widest_gap_cm-1": 68, "branch_groups": [{"branches": 44, "range_cm-1": [0, 185], "kinetic_energy_percent": {"Cl": 73, "Ga": 18}}, {"branches": 2, "range_cm-1": [253, 255], "kinetic_energy_percent": {"Cl": 97}}, {"branches": 4, "range_cm-1": [268, 284], "kinetic_energy_percent": {"Cl": 60, "Cu": 38}}, {"branches": 2, "range_cm-1": [299, 301], "kinetic_energy_percent": {"Cl": 71, "Ga": 29}}, {"branches": 6, "range_cm-1": [323, 340], "kinetic_energy_percent": {"Cl": 84, "Ga": 11}}, {"branches": 4, "range_cm-1": [380, 401], "kinetic_energy_percent": {"Cl": 70, "Ga": 30}}, {"branches": 4, "range_cm-1": [427, 444], "kinetic_energy_percent": {"Cl": 61, "Ga": 39}}], "zero_point_energy_meV_per_atom": 33.3, "vibrational_free_energy_meV_per_atom": {"50 K": 32, "100 K": 26, "200 K": 4, "298 K": -29, "600 K": -172, "1000 K": -421}, "vibrational_entropy_J_per_K_mol_atoms": {"50 K": 6.3, "100 K": 14.9, "200 K": 27.7, "298 K": 36.5, "600 K": 53.2, "1000 K": 65.7}, "isochoric_heat_capacity_J_per_K_mol_atoms": {"50 K": 9.3, "100 K": 15.5, "200 K": 21.0, "298 K": 22.9, "600 K": 24.4, "1000 K": 24.7}, "isochoric_specific_heat_at_298_K_J_per_g_K": 0.518, "mean_on_site_force_constant_N_per_m": {"Cu": 119, "Ga": 236, "Cl": 98}, "rms_displacement_along_one_axis_at_298_K_Å": {"Cu": 0.172, "Ga": 0.159, "Cl": 0.184}, "rms_displacement_along_one_axis_at_0_K_Å": {"Cu": 0.057, "Ga": 0.052, "Cl": 0.067}, "rms_displacement_by_axis_at_298_K_Å": {"Cu": {"a": 0.169, "b": 0.181, "c": 0.169}, "Ga": {"a": 0.168, "b": 0.165, "c": 0.144}, "Cl": {"a": 0.19, "b": 0.189, "c": 0.175}}}, "structure": {"cell": {"a": 6.351, "b": 7.35, "c": 12.016, "beta": 93.21}, "sites": [["Cu", "2a", 0, 0, 0], ["Ga", "4e", 0.1895, 0.2374, 0.6919], ["Cl", "4e", 0.1328, 0.7309, 0.3942], ["Cl", "4e", 0.1716, 0.2259, 0.3687], ["Cl", "4e", 0.3046, 0.0042, 0.1142], ["Cl", "4e", 0.3543, 0.0064, 0.6372]], "relaxed_in": "r²SCAN+rVV10", "starting_structure": "a measured one from the Crystallography Open Database"}, "ground_state": {"method": "r²SCAN+rVV10", "program": "dft", "energy_above_hull_meV_per_atom": 0, "magnetic_order": "ferromagnetic", "kind_of_order_is_decided_in_this_method": false}, "notes_on_the_results": {"notes": ["The zone's boundary is listed only where a wave doubles the cell. The softest mode there has 59% of its kinetic energy on Cl, 27% on Ga and 13% on Cu.", "The displacements are rough, since they rest on long waves that slide layers, chains or molecules past one another.", "The forces are those of its calculated ferromagnetic order at 0 K.", "The remaining notes are on the crystal's structure and ground state.", "Its volume ends 5% smaller than in the measured structure from which it began. The calculation leaves out thermal and zero-point expansion.", "The magnetic order is undecided, since the lowest states are too close to rank with confidence."]}, "run_times": {"this_property": ["r²SCAN+rVV10 single point, 159 runs (spin-polarised): from 34 s (22 atoms, 64 k-points) to 3.8 min (44 atoms, 32 k-points) on 16 vCPUs, summing to 5.2 h.", "PBEsol+U single point, 4 runs (22 atoms, spin-polarised): from 22 s (12 k-points, light settings) to 42 s (16 k-points) on 4 vCPUs (Intel Xeon), summing to 2.2 min.", "PBEsol+U search for the lowest filling of the orbitals, 2 runs (22 atoms, 4 k-points, spin-polarised, light settings): 18 to 19 s each on 4 vCPUs (Intel Xeon).", "PBEsol+U relaxation, 3 runs (22 atoms, spin-polarised): from 15 s (18 k-points, 2 steps) to 55 s (16 k-points, 10 steps) on 16 vCPUs (Intel Xeon), summing to 1.9 min.", "PBEsol+U single point with band energies, 2 runs (22 atoms, 75 k-points, spin-polarised): 47 s (bands at 17 k-points) and 68 s (bands at 69 k-points) on 16 vCPUs (Intel Xeon).", "PBEsol+U DFPT permittivity and Born charges with their ground state (22 atoms, 36 k-points, further k-points of its own for the field's response, spin-polarised): 2.6 min on 16 vCPUs (Intel Xeon).", "phonopy, phonon spectrum and thermal properties from given force constants (22 atoms): 9 s on 4 vCPUs (Intel Xeon).", "phonopy, phonon density of states from given force constants (22 atoms): 2 s on 4 vCPUs (Intel Xeon).", "phonopy, phonon dispersion from given force constants (22 atoms): 2 s on 4 vCPUs (Intel Xeon).", "Together these used 86 vCPU-hours."]}}